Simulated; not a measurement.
{"formula": "C14H14CoO7", "space_group": "C2/c", "property": "orbital make-up of the electronic states", "method": {"name": "r²SCAN+rVV10, with Löwdin's projections of the states", "program": "our DFT code", "known_error": "In our tests on 61 crystals, our DFT code and VASP agreed within 0.05 eV on a centre and 1 point on a share nine times in ten, but another choice of orbitals often changes a share by 10 to 60% of itself, and typically moves a centre by 0.1 eV, or by 0.3 for an early metal's d and 0.7 for a metal's p."}, "notes": ["Our DFT code projects the states on free atoms' orbitals, made orthogonal by Löwdin's method, and our own script averages over energy, so counts and shares are approximate.", "A shell's centre is the mean energy of the middle 80% of its filled states, over all its element's atoms, and its marks are the means around their 10% and 90% points. Its count includes its share of the bonds, so a formally empty shell has one too.", "Energies are from the valence-band top, and states are counted down to −12 eV. A shell may have gaps between its marks, so its centre is a mean and needn't be a level. Weight in a distant band can pull a mark far out, and the centre too.", "The shares of the highest filled and the lowest empty state are means over any states that are degenerate with them. Those within 0.3 eV can differ, since a flatter band nearby can outweigh that state.", "The rest of the states lies in shells that aren't named, such as most elements' outer s, or in no orbital, as between the atoms. Most metals' empty p shells aren't projected on, so their neighbours' counts and shares take in part of that weight.", "The remaining notes are on the crystal's structure and ground state.", "Without a U, the gap in r²SCAN+rVV10 of a compound with moments on an open d shell can be several times too narrow.", "r²SCAN+rVV10 can choose the wrong magnetic order, or give one to a crystal that really has none."], "caution": "Some of these results are doubtful; see the notes after them.", "values": {"filled_shells": {"Co 3d": {"electrons_per_atom": 7.2, "centre_eV": -2.08, "lower_mark_eV": -5.4, "upper_mark_eV": -0.3}, "H 1s": {"electrons_per_atom": 0.6, "centre_eV": -7.42, "lower_mark_eV": -10.6, "upper_mark_eV": -4.0}, "C 2p": {"electrons_per_atom": 2.6, "centre_eV": -5.62, "lower_mark_eV": -10.0, "upper_mark_eV": -2.0}, "O 2p": {"electrons_per_atom": 4.9, "centre_eV": -5.34, "lower_mark_eV": -9.4, "upper_mark_eV": -2.2}}, "shares_within_0.3_eV_of_the_valence_band_top_percent": {"Co 3d": 90, "O 2p": 7, "C 2p": 2, "the rest": 1}, "shares_within_0.3_eV_of_the_conduction_band_bottom_percent": {"Co 3d": 84, "C 2p": 10, "O 2p": 4, "the rest": 1}, "shares_of_the_highest_filled_state_percent": {"Co 3d": 90, "O 2p": 8, "C 2p": 1, "the rest": 1}, "shares_of_the_lowest_empty_state_percent": {"Co 3d": 78, "C 2p": 16, "O 2p": 5, "the rest": 2}}, "structure": {"cell": {"a": 6.744, "b": 31.687, "c": 6.09, "beta": 96.06}, "sites": [["Co", "4a", 0, 0, 0], ["H", "8f", 0.0326, 0.4387, 0.3806], ["H", "8f", 0.097, 0.2091, 0.0975], ["H", "8f", 0.0881, 0.1311, 0.0974], ["H", "8f", 0.1053, 0.2673, 0.4293], ["H", "8f", 0.1146, 0.3451, 0.4356], ["H", "8f", 0.1772, 0.4911, 0.2188], ["H", "8f", 0.2201, 0.4588, 0.7001], ["C", "4e", 0, 0.6029, 0.25], ["C", "4e", 0, 0.65, 0.25], ["C", "4e", 0, 0.7386, 0.25], ["C", "4e", 0, 0.7851, 0.25], ["C", "4e", 0, 0.8736, 0.25], ["C", "4e", 0, 0.9204, 0.25], ["C", "8f", 0.0493, 0.1486, 0.9462], ["C", "8f", 0.051, 0.1923, 0.9456], ["C", "8f", 0.0579, 0.2841, 0.5698], ["C", "8f", 0.0627, 0.3278, 0.5721], ["O", "4e", 0, 0.4569, 0.25], ["O", "8f", 0.0227, 0.0612, 0.9354], ["O", "8f", 0.1052, 0.4158, 0.6198], ["O", "8f", 0.2149, 0.0126, 0.2804]], "relaxed_in": "r²SCAN+rVV10", "starting_structure": "a measured one from the Crystallography Open Database"}, "ground_state": {"method": "r²SCAN+rVV10", "program": "our DFT code", "energy_above_hull_meV_per_atom": 128, "magnetic_order": "antiferromagnetic"}, "notes_on_the_results": {"notes": ["What a shell has below the lowest energy that is counted, as in the 2s bands of N, O and F, is left out, so its count can be short. That limit may run through a band here, so the marks and centres of H 1s and C 2p may depend on it.", "The remaining notes are on the crystal's structure and ground state.", "In its magnetic order, a distortion strains the crystal by up to 0.3% and shifts atoms by up to 0.02 Å, which is averaged out in the structure that is given."]}, "run_times": {"this_property": ["Our DFT code, r²SCAN+rVV10 single point with density of states, with its SCF unconverged (144 atoms, 36 k-points, 180-point k-mesh for the density of states, spin-polarised): 35 min on 16 vCPUs (AMD EPYC).", "Our DFT code, r²SCAN+rVV10 single point with density of states (144 atoms, 36 k-points, 180-point k-mesh for the density of states, spin-polarised): 42 min on 32 vCPUs (Intel Xeon).", "Together these used 32 vCPU-hours."]}}